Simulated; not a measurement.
{"formula": "SrBi2O6", "space_group": "P6_3/mcm", "property": "electronic permittivity and Born charges", "method": {"name": "HSE06 perturbation theory, with the ions held, on the structure from r²SCAN", "program": "dft", "known_error": "In our tests of HSE06 on 19 crystals without moments, the electronic permittivity was typically 2% from the measured one, and at worst 35% too low."}, "notes": ["The indices and the reflectance, at normal incidence, hold well below the gap and above the vibrations, and the polarisability is by Clausius and Mossotti's relation. A single permittivity is a mean over directions, and the single index and the reflectance follow from the mean electronic permittivity. The principal indices are listed lowest first, and the birefringence is their spread.", "Tensors have x along a and y in the plane of a and b, and a Born tensor is that of the atom at its site's listed position, with a row for each direction of the field.", "The structure's stability wasn't tested in HSE06.", "The values leave out spin–orbit coupling.", "The remaining notes are on the crystal's structure and ground state.", "The gap in r²SCAN is typically 20 to 30% too narrow, by our tests."], "caution": "The crystal's structure or ground state is in some doubt; see the notes after the results.", "structure": {"cell": {"a": 5.547, "c": 10.947}, "sites": [["Sr", "2a", 0, 0, 0.25], ["Bi", "4d", "1/3", "2/3", 0], ["O", "12k", 0.3694, 0, 0.1068]], "relaxed_in": "r²SCAN", "starting_structure": "a guess, made by putting other elements into another crystal's structure, and relaxing or resizing it with learned potentials"}, "values": {"electronic_permittivity": 3.77, "refractive_index": 1.94, "principal_refractive_indices": [1.743, 2.033, 2.033], "birefringence": 0.29, "reflectance_below_the_gap": 0.102, "electronic_polarisability_Å3_per_formula_unit": 16.7, "electronic_permittivity_tensor": [[4.13, 0, 0], [0, 4.13, 0], [0, 0, 3.04]], "born_charges_e": [{"site": "Sr", "mean": 2.7, "tensor": [[2.4, 0, 0], [0, 2.4, 0], [0, 0, 3.28]]}, {"site": "Bi", "mean": 4.43, "tensor": [[5.38, 0, 0], [0, 5.38, 0], [0, 0, 2.54]]}, {"site": "O", "mean": -1.93, "tensor": [[-1.66, 0, 0.26], [0, -2.72, 0], [0.47, 0, -1.39]]}]}, "ground_state": {"method": "r²SCAN", "program": "dft", "energy_above_hull_meV_per_atom": 31, "magnetic_order": "none"}, "notes_on_the_results": {"notes": ["The remaining notes are on the crystal's structure and ground state.", "Another structure of this formula, a measured one (COD 1544910) in space group P-31m, lies 10 meV per atom below the crystal."]}, "run_times": {"this_property": ["HSE06 single point (18 atoms, 32 k-points): 13 s on 16 vCPUs (AMD EPYC).", "HSE06 DFPT permittivity and Born charges with their ground state (18 atoms, 32 k-points, further k-points of its own for the field's response): 64 s on 32 vCPUs (Intel Xeon).", "Together these used 38 vCPU-minutes."]}}